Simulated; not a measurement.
{"formula": "RbGaO2", "space_group": "Pbca", "property": "effective masses", "method": {"name": "r²SCAN without spin–orbit coupling or phonons, as the bare bands' conductivity masses, averaged over each edge's carriers at 300 K", "program": "The DFT code and BoltzTraP2 26.3.1", "known_error": "We have no test on bands as narrow as its holes', whose masses depend strongly on the functional, and whose real carriers often hop as small polarons, while in our tests the electrons' masses of 12 semiconductors were 8% off HSE06's."}, "notes": ["A carrier's mass is the harmonic mean over directions.", "The distance to the next band is the least at one k-point, among the states within 0.1 eV of the edge.", "Coordinates of k are in the reciprocal axes of the conventional cell.", "The remaining notes are on the crystal's structure and ground state.", "The gap in r²SCAN is typically 20 to 30% too narrow, by our tests."], "structure": {"cell": {"a": 5.627, "b": 11.311, "c": 16.287}, "sites": [["Rb", "8c", 0.1969, 0.2387, 0.1859], ["Rb", "8c", 0.2451, 0.0152, 0.5631], ["Ga", "8c", 0.2128, 0.2398, 0.4368], ["Ga", "8c", 0.2427, 0.006, 0.8119], ["O", "8c", 0.0522, 0.5193, 0.2213], ["O", "8c", 0.084, 0.7112, 0.0187], ["O", "8c", 0.1748, 0.5972, 0.3965], ["O", "8c", 0.1882, 0.1578, 0.8492]], "relaxed_in": "r²SCAN", "starting_structure": "a calculated one from the Materials Cloud three-dimensional crystals database, as copied in the data set Massive Atomic Diversity"}, "values": {"electron_mass_mₑ": 0.37, "electron_density_of_states_mass_mₑ": 0.37, "effective_density_of_conduction_states_at_300_K_per_cm3": 5.6e+18, "conduction_bottom_at": "Γ", "distance_to_the_next_conduction_band_eV": 0.65, "hole_mass_mₑ": 5.4, "hole_masses_by_direction_mₑ": {"along c": 4.0, "along b": 4.4, "along a": 14}, "hole_density_of_states_mass_mₑ": 8.4, "effective_density_of_valence_states_at_300_K_per_cm3": 6.1e+20, "valence_top_at": "near k = (0.3, 0, 0)", "distance_to_the_next_valence_band_eV": 0.0}, "ground_state": {"method": "r²SCAN", "program": "dft", "energy_above_hull_meV_per_atom": 0, "magnetic_order": "none"}, "run_times": {"this_property": ["r²SCAN single point with band energies, 8 runs (64 atoms, 8 k-points): from 16 s (bands at 18 k-points) to 8.5 min (bands at 320 k-points) on 16 vCPUs, summing to 23 min.", "BoltzTraP2, band interpolation and Boltzmann transport (64 atoms, 32 bands, 380 irreducible k-points): 10 s on 4 vCPUs (AMD EPYC).", "Together these used 6.1 vCPU-hours."]}}